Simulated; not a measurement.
{"formula": "Co3Zn5", "space_group": "Fmmm", "property": "Bader charges", "method": {"name": "r²SCAN, with Bader's analysis of the density", "program": "our DFT code", "known_error": "In our tests on over 100 crystals, our DFT code's and VASP's mean charges of an element differed by 0.01 e in the median, and by about 0.3 e at most, in perchlorates, where our DFT code's match a calculation with all the electrons."}, "notes": ["A Bader charge is not an oxidation state: in a salt it's usually smaller, and in an alloy it also counts how the atoms share the space.", "Our own script averages the atoms' charges, and gives any maximum of the density on a bond between two like atoms of a non-metal or metalloid to those atoms.", "Electrons between the atoms, as in an electride, count as an atom's unless the density has a maximum there.", "The remaining notes are on the crystal's structure and ground state.", "r²SCAN puts the magnetic metals Cr, Fe and Co too low in energy beside many of their compounds, so one that has been made can seem unstable, most of all where that element is among its competing phases.", "r²SCAN can give a metal moments that are too large, or that the real one lacks, and can choose the wrong order."], "structure": {"cell": {"a": 5.069, "b": 7.599, "c": 10.241}, "sites": [["Co", "4a", 0, 0, 0], ["Co", "8i", 0, 0, 0.2497], ["Zn", "4b", 0, 0, 0.5], ["Zn", "16j", 0.25, 0.25, 0.127]], "relaxed_in": "r²SCAN", "starting_structure": "a calculated one from the Alexandria database"}, "values": {"mean_charges_e": {"Co": -0.12, "Zn": 0.07}, "mean_basin_volumes_Å3": {"Co": 12.6, "Zn": 12.2}}, "ground_state": {"method": "r²SCAN", "program": "our DFT code", "energy_above_hull_meV_per_atom": 69, "magnetic_order": "antiferromagnetic"}, "run_times": {"this_property": ["Our DFT code, r²SCAN single point with Bader charges (16 atoms, 480 k-points, spin-polarised): 20 s on 16 vCPUs (AMD EPYC)."]}}